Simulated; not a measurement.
{"material": "ZrCuSiAs", "space_group": "P4/nmm (129)", "method": "Plane-wave PAW DFT in our DFT code, on a perfect, fully ordered crystal, which may really be disordered, or stable only at another pressure or temperature. The main method, r²SCAN, relaxed it at 0 K within its space group, and searched its primitive cell for a lower electronic or magnetic state. Its Fermi surface is in r²SCAN, PBEsol, LAK (the meta-GGA of Lebeda, Aschebrock and Kümmel), HSE06 and r²SCAN with spin–orbit coupling, all from that structure and any moments, with no further search. Spin–orbit coupling is left out unless it's named. The interpolated bands were cut into sheets at a row of energies, for a thermal mean at 295 K, and Chambers's formula was summed over the electrons' semiclassical orbits on them, without magnetic breakdown. Except in any section on phonons, the scattering isn't calculated. Every state is assumed to have either the same mean free path λ or the same relaxation time, whose size then cancels from the weak-field Hall coefficient. In r²SCAN with spin–orbit coupling the sheets are the program's coarser ones, since the run with the usual ones failed. The Hall tensors for assumed scattering in r²SCAN with spin–orbit coupling, at 295 K, and any bands' parts of them, come instead from further runs, in which our own code summed the weak-field limit of Chambers's formula over the sheets' triangles, with no orbits. Those sheets were cut at the usual accuracy, though in r²SCAN with spin–orbit coupling without the program's optional refinement.", "definitions": "The Hall tensor R is that of E = (R B) × J, and is negative for electrons. Its mean is a third of its trace. The Hall density is 1/|eR|, from that mean, and counts the carriers only for a single round pocket. ρλ is the resistivity times an equal path, and its mean is that of the mean conductivity. The Hall mobility is the size of the mean R over the mean resistivity, so in an anisotropic metal it mixes directions. It's left out where the anisotropy is extreme, or puts it above the mobility for every choice of axes. The ballistic conductance is per area of the named plane. x lies along a, y in the plane of a and b, and z at right angles to both.", "tests": "Our tests, as shares of a Hall tensor's largest component (or of 0.5e-10 m³/C, if that is more), for assumed scattering: in the main method, finer meshes and sheets moved about 4,000 metals' tensors at 0 K by a median 0.3%, about one in 100 by over 10%, and the worst by 56%. Our own sum over the triangles stands in for the orbits where the usual sheets failed, where ρλ differs over tenfold between directions, or where the tensors at 0 and 295 K lie very far apart. In PBEsol, VASP with BoltzTraP2 repeated 131 cells of up to 8 atoms within a median 2.5% for equal paths and 5% for equal times, though a tenth were over about 20% off, and the worst 73%. The finer settings moved the mean transverse magnetoresistance at 100 T nm by a median 0.3% of itself and up to 20%, where it's over 0.001%. HSE06's k-mesh is twice as coarse as the others', and neither it nor the phonons' meshes were tested.", "lab_check": "Our Hall coefficients missed their lab check, which was fixed beforehand for equal paths. In 15 nonmagnetic compounds at room temperature, two of them silicides and none an aluminide, the main method's differed from the measured ones by a median 59%, with one sign wrong, and 5 of 14 elements' signs were wrong too. For equal times the compounds' differed by 57%, with no sign wrong. With the phonons' own scattering they differed by 39%, with no sign wrong, in the 14 that gave a value. Most of the measurements are of films or were read off figures, and three doubtful ones were left out. Other studies of three of our worst misses, which we looked for only afterwards, differ from those used by up to tenfold and lie nearer to ours, so these figures may overstate our errors up to twofold.", "doubts": ["Some of these results are doubtful; see the notes after them."], "with_the_phonons'_scattering": "Its phonons weren't calculated, so its stability is unchecked too.", "Hall_coefficient_at_295_K_for_assumed_scattering_1e-10_m3_C": {"r²SCAN": {"equal_mean_free_paths": {"field along a": -9.64, "field along c": -0.929, "mean": -6.74}, "equal_relaxation_times": {"field along a": -5.74, "field along c": 3.85, "mean": -2.54}}, "PBEsol": {"equal_mean_free_paths": {"field along a": -9.83, "field along c": -1.19, "mean": -6.95}, "equal_relaxation_times": {"field along a": -5.9, "field along c": 3.77, "mean": -2.67}}, "LAK": {"equal_mean_free_paths": {"field along a": -9.45, "field along c": -0.937, "mean": -6.61}, "equal_relaxation_times": {"field along a": -5.78, "field along c": 3.99, "mean": -2.52}}, "HSE06": {"equal_mean_free_paths": {"field along a": -10.8, "field along c": -0.396, "mean": -7.33}, "equal_relaxation_times": {"field along a": -5.68, "field along c": 4.11, "mean": -2.42}}, "r²SCAN with spin–orbit coupling": {"equal_mean_free_paths": {"field along a": -9.58, "field along c": -0.89, "mean": -6.68}, "equal_relaxation_times": {"field along a": -5.7, "field along c": 4.14, "mean": -2.42}}}, "its_mean_for_equal_paths": {"sign": "All 5 methods with a value have it negative, though they share that assumption.", "range_across_methods_1e-10_m3_C": 0.72, "as_percent_of_their_mean_size": 10.0}, "from_that_mean": {"r²SCAN": {"sign": "as of electrons", "Hall_density_1e22_per_cm3": 0.927, "Hall_density_per_atom": 0.15, "Hall_mobility_for_each_nm_of_path_cm2_V_s": 2.16}, "PBEsol": {"sign": "as of electrons", "Hall_density_1e22_per_cm3": 0.898, "Hall_density_per_atom": 0.145, "Hall_mobility_for_each_nm_of_path_cm2_V_s": 2.3}, "LAK": {"sign": "as of electrons", "Hall_density_1e22_per_cm3": 0.944, "Hall_density_per_atom": 0.153, "Hall_mobility_for_each_nm_of_path_cm2_V_s": 2.1}, "HSE06": {"sign": "as of electrons", "Hall_density_1e22_per_cm3": 0.852, "Hall_density_per_atom": 0.138, "Hall_mobility_for_each_nm_of_path_cm2_V_s": 2.26}, "r²SCAN with spin–orbit coupling": {"sign": "as of electrons", "Hall_density_1e22_per_cm3": 0.934, "Hall_density_per_atom": 0.151, "Hall_mobility_for_each_nm_of_path_cm2_V_s": 2.13}}, "by_band_in_r²SCAN_for_equal_paths": {"about": "The bands near the Fermi level, upwards in energy, but for those with next to no part. Two that a screw axis sticks together on a face of the zone count as one.", "bands": [{"percent_of_the_conductivity": 43.6, "part_of_the_mean_Hall_coefficient_1e-10_m3_C": 13.1}, {"percent_of_the_conductivity": 56.4, "part_of_the_mean_Hall_coefficient_1e-10_m3_C": -19.8}]}, "magnetoresistance": {"about": "The rise of the resistivity in a field, in % and to no finer than 0.001, for equal paths. It depends only on the field times the path. A mean is over fields and currents along x, y and z. These values have no lab check.", "transverse_mean": {"r²SCAN": {"100 T nm": 2.4, "1000 T nm": 97.0}, "PBEsol": {"100 T nm": 2.4, "1000 T nm": 93.0}, "LAK": {"100 T nm": 2.5, "1000 T nm": 99.0}, "HSE06": {"100 T nm": 2.8, "1000 T nm": 110.0}, "r²SCAN with spin–orbit coupling": {"100 T nm": 2.9, "1000 T nm": 99.0}}, "longitudinal_mean": {"r²SCAN": {"100 T nm": 1.4, "1000 T nm": 46.0}, "PBEsol": {"100 T nm": 1.4, "1000 T nm": 48.0}, "LAK": {"100 T nm": 1.4, "1000 T nm": 46.0}, "HSE06": {"100 T nm": 1.6, "1000 T nm": 49.0}, "r²SCAN with spin–orbit coupling": {"100 T nm": 1.4, "1000 T nm": 46.0}}, "in_r²SCAN_at_100_T_nm": {"field along x": {"current along x": 1.4, "current along y": 1.6, "current along z": 3.1}, "field along y": {"current along x": 1.6, "current along y": 1.4, "current along z": 3.1}, "field along z": {"current along x": 2.6, "current along y": 2.6, "current along z": 1.5}}}, "Fermi_surface": {"r²SCAN": {"rho_lambda_1e-16_ohm_m2": {"along a": 24.9, "along c": 63.6, "mean": 31.2}, "mean_speed_1e5_m_s": 7.06, "ballistic_conductance_1e15_S_m2": {"(001)": 0.141, "(100)": 0.29, "(110)": 0.255, "(101)": 0.277, "(111)": 0.25}}, "PBEsol": {"rho_lambda_1e-16_ohm_m2": {"along a": 24.6, "along c": 55.5, "mean": 30.2}, "mean_speed_1e5_m_s": 6.48, "ballistic_conductance_1e15_S_m2": {"(001)": 0.155, "(100)": 0.296, "(110)": 0.26, "(101)": 0.284, "(111)": 0.255}}, "LAK": {"rho_lambda_1e-16_ohm_m2": {"along a": 25.0, "along c": 64.9, "mean": 31.5}, "mean_speed_1e5_m_s": 7.19, "ballistic_conductance_1e15_S_m2": {"(001)": 0.14, "(100)": 0.288, "(110)": 0.254, "(101)": 0.275, "(111)": 0.249}}, "HSE06": {"rho_lambda_1e-16_ohm_m2": {"along a": 25.3, "along c": 73.7, "mean": 32.4}, "mean_speed_1e5_m_s": 8.16, "ballistic_conductance_1e15_S_m2": {"(001)": 0.128, "(100)": 0.283, "(110)": 0.249, "(101)": 0.27, "(111)": 0.244}}, "r²SCAN with spin–orbit coupling": {"rho_lambda_1e-16_ohm_m2": {"along a": 25.0, "along c": 63.5, "mean": 31.4}, "mean_speed_1e5_m_s": 6.99, "ballistic_conductance_1e15_S_m2": {"(001)": 0.141, "(100)": 0.288, "(110)": 0.254, "(101)": 0.276, "(111)": 0.249}}}, "at_0_K": {"Hall_coefficient_1e-10_m3_C": {"r²SCAN": {"equal_mean_free_paths": {"field along a": -9.65, "field along c": -0.87, "mean": -6.72}, "equal_relaxation_times": {"field along a": -5.8, "field along c": 3.83, "mean": -2.59}}}, "largest_change_of_a_component_with_finer_meshes_and_sheets_in_r²SCAN": {"equal_mean_free_paths": {"1e-10_m3_C": 0.004, "percent_of_the_largest_component": 0.0}, "equal_relaxation_times": {"1e-10_m3_C": 0.005, "percent_of_the_largest_component": 0.1}}}, "copper_calculated_likewise": {"Hall_coefficient_at_295_K_1e-10_m3_C": {"with_the_phonons'_scattering": {"r²SCAN": -0.399, "PBEsol": -0.389, "RPBE": -0.477}, "equal_mean_free_paths": {"r²SCAN": -0.357, "PBEsol": -0.358, "LAK": -0.35, "HSE06": -0.375}, "equal_relaxation_times": {"r²SCAN": -0.452, "PBEsol": -0.453, "LAK": -0.444, "HSE06": -0.472}}, "transverse_magnetoresistance_at_100_T_nm_percent": {"r²SCAN": 0.027, "PBEsol": 0.027, "LAK": 0.027, "HSE06": 0.028}}, "structure_in_r²SCAN": {"conventional_cell": {"lengths_A": [3.65, 3.65, 9.706], "angles_deg": [90.0, 90.0, 90.0]}, "primitive_vectors_A": [[3.65, 0.0, 0.0], [0.0, 3.65, 0.0], [0.0, 0.0, 9.706]], "fractional_sites": [["Zr", 0.5, 0.0, 0.2785], ["Zr", 0.0, 0.5, 0.7215], ["Cu", 0.0, 0.0, 0.0], ["Cu", 0.5, 0.5, 0.0], ["Si", 0.0, 0.0, 0.5], ["Si", 0.5, 0.5, 0.5], ["As", 0.5, 0.0, 0.8244], ["As", 0.0, 0.5, 0.1756]]}, "notes_on_the_results": {"doubts": ["For a field along at least one axis, the Hall coefficient's sign depends on the scattering.", "In r²SCAN its bands' parts of the mean Hall coefficient for equal paths nearly cancel, so unequal scattering could change even its sign.", "In r²SCAN its ρλ differs 2.6-fold between directions, so a polycrystal's Hall coefficient can lie far from this mean."]}, "run_times": ["r²SCAN relaxation of the crystal, with a search for lower electronic states, in our DFT code (8 atoms): 88 s on 32 vCPUs (AMD EPYC 9755).", "r²SCAN Fermi sheets at 295 K, with their orbits in a magnetic field, in our DFT code (8 atoms): 153 s on 16 vCPUs (Intel Xeon).", "r²SCAN Fermi sheets at 0 K, with their orbits in a magnetic field, in our DFT code, 2 runs (8 atoms): 23 to 34 s each on 16 vCPUs (AMD EPYC, AMD EPYC 9755).", "PBEsol Fermi sheets at 295 K, with their orbits in a magnetic field, in our DFT code (8 atoms): 58 s on 16 vCPUs (AMD EPYC).", "LAK Fermi sheets at 295 K, with their orbits in a magnetic field, in our DFT code (8 atoms): 171 s on 16 vCPUs (Intel Xeon).", "HSE06 Fermi sheets at 295 K, with their orbits in a magnetic field, in our DFT code (8 atoms): 185 s on 16 vCPUs (Intel Xeon).", "r²SCAN with spin–orbit coupling Fermi sheets at 295 K, with their orbits in a magnetic field, in our DFT code, in which at least one calculation stopped for want of memory: 167 s on 16 vCPUs (Intel Xeon).", "r²SCAN with spin–orbit coupling Fermi sheets at 295 K, with their orbits in a magnetic field, in our DFT code (8 atoms): 81 s on 16 vCPUs (AMD EPYC 9755).", "r²SCAN with spin–orbit coupling Fermi sheets at 295 K, for the sum over their triangles, in our DFT code (8 atoms): 113 s on 16 vCPUs (Intel Xeon)."]}